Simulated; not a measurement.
{"property": "adsorption energy", "adsorbate": "TaCl5", "adsorbate_name": "tantalum pentachloride", "adsorbate_formula": "Cl5Ta", "surface": "bare Rh(111)", "series": ["Adsorption of compounds of Ta on bare Rh(111), changing the ligands", "Adsorption of the compounds MCl5 on bare Rh(111), changing the central atom M", "Adsorption of TaCl5 on the close-packed faces of bare metals, changing the metal"], "definition": "The energy of the slab with one adsorbate, less those of the relaxed clean slab and the free adsorbate, so that a negative one means binding. It has no zero-point, thermal or spin–orbit term.", "method": "Plane-wave PAW DFT, with a dipole correction and Gaussian smearing of 0.2 eV, extrapolated to none. r²SCAN+rVV10 relaxed the slabs at a cutoff of 570 eV with a shifted 2×2 mesh, and their energies are single points with a Γ-centred 3×3 mesh. rev-vdW-DF2 and vdW-DF2 each relaxed the lowest structure and its references again, with no search of its own (so a looser form may be lower in it) and with the slab scaled to its own lattice, at 510 eV (570 for vdW-DF2). The free adsorbate is in a box, at Γ with 0.01 eV of smearing. The DFT code's cutoffs are the middle of a smooth edge, and its single points have its search for lower electronic states. The slab's runs have no spin, though r²SCAN+rVV10 would lower the clean one's free energy at this smearing by 0.10 eV by making it magnetic, which is probably an artefact.", "slab": "The slab was cut from the bulk crystal, with 4 atomic layers. The lowest 2 are held at the bulk's places. Its cell has 64 Rh, and one adsorbate on one side, which is 1.01 per nm².", "search": "The learned potential PET-MAD with D3 and another learned potential proposed poses from 208 starts and 48 further moves. DFT took a few steps in 10 trials, and went on to relax 4. The search was for the whole molecule, and didn't look for its reactions, whose products may lie much lower. Starts were put in contact, so a barrier may lie between the gas and a structure here.", "known_errors": "Against 16 measured energies of NH₃ and small organic molecules on Cu, Ag, Au and Pt, r²SCAN+rVV10 failed our check. It missed them by 0.22 eV on average (31% of their mean), always binding too strongly, and changes between like cases by 0.22 eV (42%). The other methods' errors in the energies were 11% in rev-vdW-DF2, 34% in vdW-DF2 and 55% in RPBE (4 cases). None of those adsorbates had Cl or Ta. Against the RPA on its own structures, on Cu, Ru, Mo and TiN, r²SCAN+rVV10 bound molecules more strongly by 0.42 eV on average (44%, in 38 cases), and atoms and radicals by 0.45 eV (12%, in 17). rev-vdW-DF2 did so by 21% and 13%. In 70 random cases, two searches that were at least as thorough as this one differed by over 0.05 eV in five (by up to 1.2 eV, or about 50%), and in a sixth only one of them found a minimum with the molecule whole. So a lower structure is missed in a few per cent or more. In 25 cases, 1.3 to 2 times the area moved the energy by 0.02 eV on average (1%), and 0.19 at most. On ten metallic faces two more held layers moved CO's and O's energies by 0.06 eV on average (2%), and by 0.13 at most.", "adsorption_energy_eV": {"r²SCAN+rVV10": -3.58, "rev-vdW-DF2": -2.99, "vdW-DF2": -1.61}, "agreement": "The 3 functionals agree on the sign. They span 1.97 eV, or 55% of r²SCAN+rVV10's value.", "log10_of_the_desorption_rate_per_s": {"about": "Only an estimate, which takes the binding energy for the barrier. Its prefactor of 1e16 per second is assumed, and could be off by two or three powers of ten. Each 0.1 eV of error in the energy is about another, and r²SCAN+rVV10 mostly binds too strongly, so the true rate is probably higher, and may lie outside the range. A reaction may come first.", "150 °C": {"r²SCAN+rVV10": -27, "range_over_the_functionals": [-27, -3]}, "300 °C": {"r²SCAN+rVV10": -15, "range_over_the_functionals": [-15, 2]}}, "in_r²SCAN+rVV10": {"geometry": {"about": "A bond here is a distance within 0.4 Å of the sum of two covalent radii, or 0.3 Å with H.", "binding": "Its Ta is bonded to 3 Rh of the surface; 2 of its Cl are each bonded to 1 Rh of the surface; 2 of its Cl are each bonded to 2 Rh of the surface.", "bonds_to_the_surface": {"adsorbate Ta (which had bonds to 5 Cl) to surface Rh": {"ang": [2.45, 2.79, 2.83], "bond_index_ICOBI": [0.83, 0.39, 0.35]}, "adsorbate Cl (which had bonds to 1 Ta) to surface Rh": {"ang": [2.39, 2.4, 2.46, 2.47, 2.52, 2.56], "bond_index_ICOBI": [0.28, 0.27, 0.24, 0.23, 0.21, 0.19]}}, "height_of_its_lowest_Cl_over_the_outermost_Rh_ang": 2.1, "its_most_changed_bonds_free_and_adsorbed_ang": {"Ta–Cl": [[2.267, 2.603], [2.319, 2.595], [2.267, 2.385], [2.267, 2.357]]}, "largest_move_in_the_slab_but_for_H_ang": {"Rh": 0.19}, "shortest_distance_to_its_periodic_images_ang": 6.08}, "parts_of_the_energy_eV": {"straining_the_slab": 0.4, "straining_the_adsorbate": 2.68, "between_its_periodic_images_without_the_slab": -0.01, "joining_the_two_in_those_shapes": -6.65}, "rVV10's_term_within_the_whole_eV": -0.97, "bader_charges_e": {"net_on_the_adsorbate's_atoms": -0.4, "at_its_closest_bonds_before_and_after": {"adsorbate Ta (which had bonds to 5 Cl)": [2.56, 2.17], "adsorbate Cl (which had bonds to 1 Ta)": [-0.54, -0.49], "surface Rh": [-0.06, -0.19]}}, "dipole_of_the_free_adsorbate_debye": 0.01, "work_function_clean_and_covered_eV": [5.23, 5.56], "d_band_centre_of_the_clean_site_from_the_fermi_level_eV": {"Rh": -1.91}, "vibrations": {"about": "Harmonic and unscaled. The slab is fixed but for atoms bonded to the adsorbate (unless 6.5 or more times as heavy as their partner), so some modes are partly the slab's. The zero-point change is with all of it fixed. The adsorbed list has only modes with over 12% of their kinetic energy on the adsorbate, so it may lack the Rh–Ta stretching against the surface, in which mostly the slab's lighter atom moves. Modes against the surface are rough, and those under 100 cm⁻¹ aren't listed.", "free_per_cm": [406, 405, 405, 365, 332, 188, 187, 167, 141, 141], "adsorbed_per_cm": [341, 308, 303, 243, 239, 235, 223, 218, 199, 188, 179, 177, 173, 171, 136, 134, 124, 122, 114, 102], "change_of_zero_point_energy_on_adsorption_eV": 0.01}, "other_relaxed_structures": [{"binding": "Its Ta is bonded to 3 Rh of the surface; 3 of its Cl are each bonded to 1 Rh of the surface; 1 of its Cl is bonded to 2 Rh of the surface.", "closest_bonds": ["adsorbate Ta (which had bonds to 5 Cl) to surface Rh, 2.48 Å", "adsorbate Ta (which had bonds to 5 Cl) to surface Rh, 2.77 Å"], "energy_from_the_same_zero_eV": -3.56}, {"binding": "Its Ta is bonded to 3 Rh of the surface; 4 of its Cl are each bonded to 1 Rh of the surface.", "closest_bonds": ["adsorbate Ta (which had bonds to 5 Cl) to surface Rh, 2.50 Å", "adsorbate Ta (which had bonds to 5 Cl) to surface Rh, 2.77 Å"], "energy_from_the_same_zero_eV": -3.56}], "structure": {"about": "In Å, from the slab's nearest atom, with z along the outward normal.", "cell_ang": [[10.714, 0.0, 0.0], [-5.357, 9.279, 0.0], [0.0, 0.0, 27.0]], "adsorbate": ["Ta 1.89 -0.45 2.00", "Cl 2.63 2.04 1.93", "Cl 1.36 -2.75 2.35", "Cl 2.34 -0.18 4.30", "Cl -0.36 0.28 2.35", "Cl 4.40 -1.11 1.94"], "nearest_atoms_of_the_slab": ["Rh 0.00 0.00 0.00", "Rh 1.36 -2.35 -0.02", "Rh 2.72 -0.01 -0.26", "Rh 4.09 -2.37 -0.15", "Rh 1.35 2.36 -0.15", "Rh 4.05 2.33 -0.13", "Rh 5.40 -0.02 -0.15", "Rh 2.71 4.66 -0.20", "Rh -1.33 2.32 -0.20", "Rh 6.76 -2.34 -0.21", "Rh -2.65 -0.01 -0.20", "Rh 0.03 -4.65 -0.21", "Rh 2.71 -4.67 -0.20", "Rh -1.33 -2.34 -0.20"]}}, "as_the_other_functionals_relaxed_it": {"rev-vdW-DF2": {"lattice_longer_by_percent": 0.6, "bond_from_its_Ta_to_Rh_ang": 2.48}, "vdW-DF2": {"lattice_longer_by_percent": 4.3, "binding": "Its Ta is bonded to 3 Rh of the surface; 4 of its Cl are each bonded to 1 Rh of the surface.", "bond_from_its_Ta_to_Rh_ang": 2.62}}, "orbital_levels_from_the_vacuum_eV": {"about": "An empty level within 1.2 eV of the vacuum is left out.", "r²SCAN+rVV10": {"free_adsorbate": {"highest_filled": -8.12, "lowest_empty": -4.33}}}, "runs_below": "They are those on the slab with its adsorbate, and any that ran out of memory. The references' had like inputs, and are left out with their warnings. The first steps were stopped after six on purpose, which the DFT code can call a failure.", "run_times": ["relaxations with a learned potential, and not DFT (70 atoms): 8 s on one shared H100.", "search for poses with the learned potential PET-MAD-S 1.6.0 and D3 (70 atoms): 742 s on 16 vCPUs (AMD EPYC).", "r²SCAN+rVV10 first steps from several poses in the DFT code, 3 runs (70 atoms): 339 to 1,003 s each on 8 vCPUs (AMD EPYC, Intel Xeon).", "r²SCAN+rVV10 relaxation, 2 runs (70 atoms): 397 to 494 s each on 8 vCPUs (Intel Xeon).", "r²SCAN+rVV10 forces at displaced structures, for vibrations, in the DFT code (70 atoms): 9,629 s on 8 vCPUs (Intel Xeon).", "run in the DFT code that needed more memory: 616 s on 8 vCPUs (AMD EPYC).", "r²SCAN+rVV10 single point (70 atoms): 633 s on 16 vCPUs (Intel Xeon).", "r²SCAN+rVV10 single point, 3 runs (70 atoms): 384 to 444 s each on 8 vCPUs (AMD EPYC).", "rev-vdW-DF2 relaxation (70 atoms): 427 s on 8 vCPUs (Intel Xeon).", "rev-vdW-DF2 single point (70 atoms): 112 s on 8 vCPUs (Intel Xeon).", "vdW-DF2 relaxation (70 atoms): 690 s on 8 vCPUs (Intel Xeon).", "vdW-DF2 single point (70 atoms): 144 s on 8 vCPUs (AMD EPYC)."]}